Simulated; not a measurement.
{"formula": "MgTiZn2", "space_group": "P4/mmm", "property": "magnetic moments under pressure", "method": {"name": "r²SCAN, from cells of slightly less and more volume with the shape and atoms relaxed, at 0 K", "program": "dft", "known_error": "In our tests of r²SCAN on three strongly magnetic metals, the net moment's fall with pressure was within 12% of the measured one in two of them, but three times too small in YFe₂, and in 29 crystals whose d ln m/d ln V was 1 or more, another meta-GGA found no magnetic order in half, and typically differed by a factor of two in the rest."}, "notes": ["The remaining notes are on the crystal's structure and ground state.", "r²SCAN can give a metal moments that are too large, or that the real one lacks, and can choose the wrong order."], "caution": "The crystal's structure or ground state is in some doubt; see the notes after the results.", "structure": {"cell": {"a": 2.957, "c": 7.391}, "sites": [["Mg", "1a", 0, 0, 0], ["Ti", "1b", 0, 0, 0.5], ["Zn", "2h", 0.5, 0.5, 0.2549]], "relaxed_in": "r²SCAN", "starting_structure": "a calculated one from the Alexandria database"}, "values": {"log_moment_slope_with_log_volume": 0.61, "hydrostatic_bulk_modulus_GPa": 82.7}, "ground_state": {"method": "r²SCAN", "program": "dft", "energy_above_hull_meV_per_atom": 47, "magnetic_order": "ferromagnetic", "kind_of_order_is_decided_in_this_method": false}, "notes_on_the_results": {"notes": ["With 2% less and more volume (steps of 0.02 in ln V), and the shape and atoms relaxed, in the same magnetic order, the pressure changes by +1.73 and −1.58 GPa, which is a bulk modulus of 82.7 GPa. Each 1% of volume changes a by 0.31% and c by 0.39%.", "The integral of the spin density's size, which is 0.28 μB per atom, changes by −1.19% when squeezed and by +1.25% when stretched, so d ln m/d ln V is 0.61. The net moment changes by −0.008 and +0.008 μB per formula unit.", "The remaining notes are on the crystal's structure and ground state.", "The magnetic order is undecided, since the lowest states are too close to rank with confidence."]}, "run_times": {"this_property": ["r²SCAN relaxation in a fixed cell, 7 runs (4 atoms, 3,072 k-points, spin-polarised): from 11 s to 18 s (both of those: 3 steps) on 16 vCPUs, summing to 94 s."]}}